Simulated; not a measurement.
{"material": "amorphous Sc₀.₈Si₀.₂O₁.₆ on 4H-SiC", "family": "amorphous insulators on GaN and silicon carbide", "design": {"channel": "4H-SiC", "host": "Sc", "guest": "Si", "share": 0.2, "nitrogen": 0}, "what": "one cell of amorphous Sc₀.₈Si₀.₂O₁.₆", "formula": "Sc32O64Si8", "method": "Quenched from the melt with the learned potential PET-MAD, which also gave the vibrations, and relaxed with its cell in r²SCAN (our DFT code). The gap with vibrations is from one snapshot, so its difference from the gap at rest is noisy. A gap is at Γ. It passes over one filled level for every 20 anions, and up to as many empty ones that are spread over fewer than ten atoms. Our DFT code is version 0.2.0, and VASP is version 6.6.1, in our patched build r10. PET-MAD gives forces in two ways, as the gradient of its energy and by a quicker direct prediction, which needn't agree with it. This cell was quenched with the gradient, and the glasses in the method's own check against measurements with the direct forces. The optical permittivity is from r²SCAN in VASP.", "check_against_measurements": {"summary": "Barriers for holes were compared with 18 photoemission values from three groups, mostly of simple oxides on GaN. A change of insulator within one group's values was 0.63 eV off, against 1.03 eV for predicting no change, but among the metal oxides alone it was hardly better than predicting no change. Barriers for electrons failed the same check (1.6 eV off, no better than no change), and oxynitrides, the interface's own dipole and the other properties are unchecked.", "properties": {"barrier for holes": {"bar": "missed, with an error in a change of 0.63 eV, where 0.5 was allowed and predicting no change gives 1.03", "least_change_taken_as_resolved": "0.65 eV"}}, "failed": {"barrier for electrons": "an error in a change of 1.63 eV, against a bar of 0.50 and 1.60 for predicting no change"}}, "known_limit": "Against 12 measured cases on GaN and SiC, ten of this method's conduction edges were within about 0.8 eV, as often high as low. MgO's was about 3 eV too low, and that of an oxide of Al and Ti 1.5 eV too high. So a change in the barrier for electrons between insulators was no better than predicting none.", "caveats": ["By our own rule, a cell is partly crystallised if its cations' strongest Bragg peak is over half a perfect crystal's. Glassy ones have 0.15 to 0.4 of it, and some lie between.", "The hybrid's gaps of these glasses can miss those of real films by about 2 eV either way. Silica's is 9.9 eV against a measured 8.9 (Afanas'ev and Stesmans, 2000), and MgO's barriers on GaN are 2.3 eV for holes and 0.1 for electrons, against a measured 1.2 and 2.8 (Supardan and colleagues, 2019)."], "quench_ps": 13.8, "partly_crystallised": false, "density_g_cm3": 3.37, "optical_permittivity_zz": 3.663, "gap_ev": {"r2scan": 4.673, "hse06": 5.837, "dielectric_dependent_pbe0": 6.813, "dielectric_dependent_pbe0_with_vibrations": 6.534}, "cations": {"Sc": {"anions_around": 5.719, "median_bond_angstrom": 2.09}, "Si": {"anions_around": 4.0, "median_bond_angstrom": 1.635}}, "largest_force_left_ev_angstrom": 0.033, "structure_from_learned_potential": {"lattice_angstrom": [[10.949, 0.0, 0.0], [0.0, 10.949, 0.0], [0.0, 0.0, 10.949]], "sites_fractional": [["Sc", 0.3413, 0.6051, 0.5287], ["Sc", 0.3516, 0.3335, 0.436], ["O", 0.563, 0.8663, 0.1668], ["Si", 0.8549, 0.9748, 0.0953], ["O", 0.2821, 0.5046, 0.3707], ["O", 0.7143, 0.7259, 0.3287], ["O", 0.9717, 0.2778, 0.0343], ["Sc", 0.0747, 0.789, 0.5098], ["O", 0.081, 0.0348, 0.7659], ["Si", 0.5113, 0.2381, 0.2576], ["Sc", 0.7424, 0.0526, 0.8809], ["O", 0.9963, 0.9965, 0.0429], ["Si", 0.1708, 0.4106, 0.7396], ["Sc", 0.7837, 0.8892, 0.3973], ["Sc", 0.0289, 0.6564, 0.8346], ["Sc", 0.4105, 0.5917, 0.8595], ["O", 0.9183, 0.2597, 0.2718], ["O", 0.1614, 0.633, 0.529], ["O", 0.8983, 0.6672, 0.5023], ["O", 0.9232, 0.5432, 0.9622], ["O", 0.4185, 0.9265, 0.3325], ["Sc", 0.5951, 0.4673, 0.0768], ["Sc", 0.882, 0.2703, 0.4465], ["O", 0.4107, 0.7415, 0.9796], ["Sc", 0.6144, 0.1446, 0.56], ["O", 0.0298, 0.1557, 0.51], ["O", 0.3157, 0.9778, 0.8647], ["Sc", 0.3558, 0.9737, 0.4948], ["Si", 0.5349, 0.9793, 0.2596], ["O", 0.187, 0.4094, 0.1149], ["O", 0.0964, 0.8011, 0.318], ["O", 0.8237, 0.9594, 0.7528], ["O", 0.512, 0.5749, 0.2098], ["O", 0.7798, 0.1021, 0.0717], ["Sc", 0.111, 0.4733, 0.4557], ["O", 0.2811, 0.1451, 0.4803], ["Sc", 0.4658, 0.0659, 0.7989], ["Sc", 0.0533, 0.1333, 0.9159], ["O", 0.0434, 0.4935, 0.7465], ["O", 0.648, 0.0076, 0.3499], ["O", 0.7885, 0.487, 0.1715], ["O", 0.893, 0.1826, 0.8213], ["Sc", 0.6413, 0.3273, 0.8066], ["Sc", 0.1864, 0.892, 0.76], ["O", 0.6507, 0.5775, 0.6245], ["O", 0.7398, 0.4451, 0.4564], ["O", 0.5596, 0.4852, 0.8575], ["Sc", 0.3424, 0.0596, 0.0272], ["O", 0.8864, 0.9393, 0.2357], ["O", 0.789, 0.4246, 0.7545], ["O", 0.1758, 0.7516, 0.9147], ["O", 0.732, 0.3489, 0.9702], ["O", 0.2684, 0.4753, 0.8331], ["Sc", 0.9332, 0.0734, 0.6556], ["O", 0.9293, 0.9171, 0.5221], ["Sc", 0.8261, 0.5826, 0.3455], ["Sc", 0.081, 0.6507, 0.2198], ["O", 0.2319, 0.3983, 0.6043], ["O", 0.5994, 0.3285, 0.6196], ["O", 0.3952, 0.6611, 0.6954], ["Sc", 0.9169, 0.3641, 0.8772], ["O", 0.5651, 0.9837, 0.9247], ["O", 0.1983, 0.1682, 0.0468], ["Sc", 0.8462, 0.8125, 0.6541], ["O", 0.2439, 0.6613, 0.1306], ["O", 0.4087, 0.2012, 0.9176], ["O", 0.2482, 0.9008, 0.0982], ["O", 0.1581, 0.3054, 0.3702], ["O", 0.4818, 0.0164, 0.6163], ["Sc", 0.6027, 0.8191, 0.9863], ["Sc", 0.5575, 0.7477, 0.629], ["Sc", 0.0858, 0.944, 0.2055], ["Si", 0.6144, 0.4553, 0.5428], ["O", 0.4154, 0.4512, 0.0294], ["O", 0.6937, 0.8416, 0.5566], ["O", 0.7038, 0.6332, 0.0154], ["O", 0.0048, 0.5263, 0.3168], ["O", 0.2221, 0.8892, 0.5756], ["O", 0.1327, 0.2935, 0.8263], ["O", 0.8589, 0.6595, 0.7574], ["O", 0.0437, 0.7834, 0.706], ["O", 0.6069, 0.7445, 0.8114], ["Sc", 0.0914, 0.2712, 0.1796], ["Sc", 0.5357, 0.726, 0.3014], ["Sc", 0.8039, 0.2773, 0.1295], ["Si", 0.8373, 0.5903, 0.0747], ["O", 0.9174, 0.6881, 0.1494], ["O", 0.7803, 0.8861, 0.0026], ["O", 0.4872, 0.1039, 0.186], ["O", 0.4797, 0.4712, 0.4849], ["O", 0.7901, 0.1485, 0.5431], ["O", 0.631, 0.1491, 0.7627], ["Sc", 0.7056, 0.5933, 0.827], ["Sc", 0.2826, 0.3338, 0.9679], ["O", 0.9667, 0.3973, 0.5384], ["O", 0.5208, 0.219, 0.4057], ["Sc", 0.3359, 0.498, 0.1908], ["Si", 0.2725, 0.7693, 0.0298], ["Sc", 0.8701, 0.5248, 0.6189], ["Si", 0.1458, 0.1656, 0.4221], ["O", 0.1315, 0.0916, 0.2931], ["O", 0.3865, 0.3164, 0.2507], ["O", 0.4575, 0.7315, 0.4696], ["O", 0.6207, 0.308, 0.1903]]}, "structure_after_r2scan": {"lattice_angstrom": [[11.013, 0.007, 0.046], [0.007, 11.097, -0.195], [0.046, -0.195, 10.838]], "sites_fractional": [["Sc", 0.345, 0.604, 0.5258], ["Sc", 0.3499, 0.332, 0.435], ["O", 0.5654, 0.8656, 0.1709], ["Si", 0.8535, 0.9773, 0.0944], ["O", 0.2843, 0.4983, 0.3718], ["O", 0.7174, 0.7261, 0.3314], ["O", 0.9709, 0.2846, 0.0334], ["Sc", 0.0757, 0.788, 0.5093], ["O", 0.0792, 0.0372, 0.7655], ["Si", 0.5098, 0.236, 0.254], ["Sc", 0.7377, 0.0561, 0.8811], ["O", 0.9946, 0.9962, 0.042], ["Si", 0.1737, 0.412, 0.7397], ["Sc", 0.7811, 0.8913, 0.4012], ["Sc", 0.0264, 0.661, 0.8343], ["Sc", 0.4168, 0.5868, 0.8593], ["O", 0.9165, 0.2632, 0.2719], ["O", 0.1657, 0.6361, 0.5258], ["O", 0.9016, 0.6668, 0.5031], ["O", 0.919, 0.548, 0.9605], ["O", 0.4145, 0.9256, 0.3369], ["Sc", 0.5949, 0.4621, 0.074], ["Sc", 0.8798, 0.2702, 0.448], ["O", 0.4104, 0.7406, 0.9802], ["Sc", 0.6128, 0.1427, 0.5527], ["O", 0.0274, 0.1604, 0.5095], ["O", 0.3161, 0.9755, 0.8653], ["Sc", 0.348, 0.9818, 0.4979], ["Si", 0.5309, 0.9778, 0.2657], ["O", 0.1874, 0.4118, 0.1153], ["O", 0.0921, 0.8011, 0.3165], ["O", 0.8259, 0.9641, 0.7549], ["O", 0.5128, 0.5716, 0.2107], ["O", 0.7832, 0.1049, 0.0708], ["Sc", 0.1111, 0.4756, 0.4558], ["O", 0.2761, 0.1494, 0.4784], ["Sc", 0.4653, 0.0673, 0.8016], ["Sc", 0.0459, 0.1354, 0.9176], ["O", 0.0517, 0.4994, 0.7487], ["O", 0.6401, 0.0068, 0.3622], ["O", 0.7887, 0.4871, 0.1709], ["O", 0.8911, 0.1881, 0.8179], ["Sc", 0.6546, 0.3273, 0.801], ["Sc", 0.1831, 0.8947, 0.7626], ["O", 0.6561, 0.5712, 0.624], ["O", 0.7417, 0.4445, 0.4492], ["O", 0.5665, 0.4818, 0.8586], ["Sc", 0.3326, 0.0598, 0.0306], ["O", 0.8815, 0.9431, 0.236], ["O", 0.7987, 0.4276, 0.7547], ["O", 0.1751, 0.7488, 0.9171], ["O", 0.7334, 0.3498, 0.9695], ["O", 0.2781, 0.4673, 0.8318], ["Sc", 0.9315, 0.075, 0.6528], ["O", 0.9284, 0.9153, 0.5232], ["Sc", 0.8303, 0.5845, 0.3434], ["Sc", 0.0813, 0.6485, 0.2164], ["O", 0.2307, 0.398, 0.6011], ["O", 0.6117, 0.3267, 0.6137], ["O", 0.4017, 0.6531, 0.6954], ["Sc", 0.9271, 0.3678, 0.8733], ["O", 0.5674, 0.9809, 0.9194], ["O", 0.1903, 0.1711, 0.0446], ["Sc", 0.8477, 0.814, 0.6572], ["O", 0.2474, 0.6616, 0.1325], ["O", 0.4031, 0.1949, 0.9262], ["O", 0.2448, 0.8994, 0.1002], ["O", 0.156, 0.3056, 0.3684], ["O", 0.4744, 0.0307, 0.6144], ["Sc", 0.6027, 0.8217, 0.9854], ["Sc", 0.563, 0.7366, 0.6297], ["Sc", 0.0799, 0.9417, 0.2064], ["Si", 0.6173, 0.4506, 0.538], ["O", 0.4169, 0.4455, 0.0285], ["O", 0.6942, 0.8389, 0.5623], ["O", 0.7019, 0.634, 0.0217], ["O", 0.0098, 0.5267, 0.314], ["O", 0.2215, 0.8893, 0.5783], ["O", 0.1274, 0.2997, 0.8249], ["O", 0.8582, 0.6625, 0.7564], ["O", 0.0422, 0.7854, 0.7079], ["O", 0.608, 0.7361, 0.8143], ["Sc", 0.0896, 0.277, 0.1795], ["Sc", 0.5408, 0.7245, 0.2993], ["Sc", 0.8041, 0.2817, 0.1282], ["Si", 0.8338, 0.5914, 0.0778], ["O", 0.9136, 0.6858, 0.1589], ["O", 0.7784, 0.8874, 0.0023], ["O", 0.4872, 0.0978, 0.1886], ["O", 0.4807, 0.4651, 0.488], ["O", 0.7895, 0.144, 0.5391], ["O", 0.6289, 0.1509, 0.7637], ["Sc", 0.7112, 0.5915, 0.8326], ["Sc", 0.2819, 0.3317, 0.967], ["O", 0.9658, 0.4016, 0.5359], ["O", 0.5183, 0.2214, 0.4035], ["Sc", 0.3382, 0.4972, 0.1915], ["Si", 0.2727, 0.7672, 0.032], ["Sc", 0.8651, 0.5276, 0.6147], ["Si", 0.1426, 0.1693, 0.4197], ["O", 0.1282, 0.0915, 0.2903], ["O", 0.3848, 0.312, 0.2456], ["O", 0.4649, 0.7235, 0.4686], ["O", 0.6184, 0.3043, 0.186]]}, "run_times": ["r²SCAN and HSE06 on the channel's crystal in our DFT code (8 atoms): 8 s on 16 vCPUs (Intel Xeon).", "melt and quench of the insulator on the channel with PET-MAD, 10 runs (284 atoms): 1,145 to 1,825 s each on 16 vCPUs (AMD EPYC, Intel Xeon).", "r²SCAN relaxation of the stack in our DFT code, 10 runs (380 atoms): 233 to 642 s each on 16 vCPUs (Intel Xeon).", "melt, quench and vibrations of the glass with PET-MAD, on its energy's gradient, 6 runs (104 atoms): 3,682 to 3,884 s each on 4 vCPUs (AMD EPYC).", "r²SCAN relaxation of the glass in our DFT code, 6 runs (104 atoms): 75 to 709 s each on 16 vCPUs (AMD EPYC, Intel Xeon).", "levels of the glass in our DFT code, once with HSE06 and twice with dielectric-dependent PBE0, 6 runs (104 atoms): 273 to 577 s each on 16 vCPUs (AMD EPYC, Intel Xeon)."]}